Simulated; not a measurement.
{"formula": "Rb2UO2I4", "space_group": "C2/m", "property": "band gap", "method": {"name": "HSE06, without phonons or spin–orbit coupling, but for the values that name the coupling", "program": "dft", "known_error": "In our three tests on gaps that end in an empty f level, HSE06 without spin–orbit coupling lay 0 to 1.1 eV above the measured optical gap."}, "notes": ["The change that spin–orbit coupling makes to the gap is from HSE06 made self-consistent with it.", "Coordinates of k are in the reciprocal axes of the conventional cell."], "values": {"band_gap_eV": 2.47, "gap_type": "direct", "valence_top_at": "zone-boundary point k = (0, 0, 0.5)", "conduction_bottom_at": "zone-boundary point k = (0, 0, 0.5)", "least_direct_gap_eV": 2.47, "band_gap_with_spin_orbit_eV": 2.13, "gap_type_with_spin_orbit": "indirect", "least_direct_gap_with_spin_orbit_eV": 2.19}, "structure": {"cell": {"a": 12.366, "b": 8.461, "c": 6.387, "beta": 97.51}, "sites": [["Rb", "4i", 0.3461, 0, 0.196], ["U", "2a", 0, 0, 0], ["O", "4i", 0.1168, 0, 0.8665], ["I", "8j", 0.1129, 0.2591, 0.2815]], "relaxed_in": "r²SCAN+rVV10", "starting_structure": "a calculated one from the Alexandria database"}, "ground_state": {"method": "r²SCAN+rVV10", "program": "dft", "energy_above_hull_meV_per_atom": 67, "band_gap_eV": 1.47, "band_gap_with_spin_orbit_eV": 1.22, "magnetic_order": "none"}, "notes_on_the_results": {"notes": ["The conduction bands are as low at the zone-boundary point k = (0.5, 0.5, 0), to within 0.01 eV."]}, "run_times": {"this_property": ["HSE06 single point with band energies, 2 runs (9 atoms): 64 s (12 k-points, bands at 2 k-points) and 3.6 min (50 k-points, bands at 4 k-points) on 16 vCPUs (Intel Xeon).", "HSE06+SOC single point with band energies (9 atoms, 12 k-points, bands at 2 k-points): 7.4 min on 16 vCPUs (Intel Xeon).", "Together these used 3.2 vCPU-hours."]}}